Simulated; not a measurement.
{"formula": "InTe", "space_group": "P6_3/mmc", "property": "spin–orbit splittings at the band edges", "method": {"name": "r²SCAN with spin–orbit coupling", "program": "dft", "known_error": "In our tests on 11 semiconductors with no atom heavier than tellurium, r²SCAN's split-off energies were typically 5% under the measured ones (in Carrier and Wei, arXiv:cond-mat/0403409), while its gaps are usually too narrow, and its spin splittings have had only one test against measurement (Sakano et al., arXiv:1205.3005)."}, "notes": ["The bands, and so the gap, were made self-consistent with spin–orbit coupling, with no atom moved.", "The crystal has an inversion, which with time reversal keeps every level twofold, so no band's spins are split.", "The remaining notes are on the crystal's structure and ground state.", "Without spin–orbit coupling, a narrow gap in r²SCAN+rVV10 of a compound of Sb, Te, Hg or Tl can be too wide as well as too narrow.", "With spin–orbit coupling a gap in r²SCAN+rVV10 is usually too narrow, so it needn't be nearer the real one than the gap without."], "values": {"r²SCAN_gap_without_the_coupling_eV": 0.7, "r²SCAN_gap_with_the_coupling_eV": 0.59, "valence_top_at": "Γ", "conduction_bottom_at": "M", "valence_spin_splitting_meV": 0, "valence_spin_splitting_coefficient_α_eV_Å": 0, "conduction_spin_splitting_meV": 0, "conduction_spin_splitting_coefficient_α_eV_Å": 0}, "measured": ["Measured on InTe (P63/mmc): band gap 1.8 eV (film, 2 layers, scanning tunnelling spectroscopy).", "Measured on InTe (P63/mmc): band gap 2.1 eV (film, 1 layer, scanning tunnelling spectroscopy)."], "structure": {"cell": {"a": 4.307, "c": 17.887}, "sites": [["In", "4f", "1/3", "2/3", 0.1723], ["Te", "4f", "1/3", "2/3", 0.595]], "relaxed_in": "r²SCAN+rVV10", "starting_structure": "a calculated one from the Alexandria database"}, "ground_state": {"method": "r²SCAN+rVV10", "program": "dft", "energy_above_hull_meV_per_atom": 0, "magnetic_order": "none"}, "notes_on_the_results": {"notes": ["Without the coupling, neither edge is a threefold level that lies clear of the other bands, so no split-off energy is given."]}, "run_times": {"this_property": ["r²SCAN single point, 2 runs (8 atoms): 10 s (54 k-points) and 12 s (243 k-points) on 4 vCPUs (AMD EPYC).", "r²SCAN single point with band energies, 2 runs (8 atoms, 98 k-points): 12 s (bands at 18 k-points) and 20 s (bands at 63 k-points) on 4 vCPUs (AMD EPYC).", "r²SCAN+SOC single point with band energies (8 atoms, 98 k-points, with a search for the band edges over many further k-points): 12 s on 16 vCPUs (AMD EPYC).", "Together these used 6.8 vCPU-minutes."]}}